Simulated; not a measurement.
{"material": "amorphous N₃₈H₃₀B₁₇Si₁₅ at 1.950 g/cm³", "nominal_atomic_percent": {"B": 17.0, "H": 30.0, "N": 38.0, "Si": 15.0}, "how_its_cells_were_made": "Learned potentials (NEPs) cooled 6 melts of about 127 atoms (starting temperature 3800 to 4000 K) at 8.2 to 35 K/ps, at the stated density. Of several coolings of each, the amorphous one of lowest energy was annealed by the learned potential PET-MAD. The amorphous ones were 6 from the NEP fitted to PBEsol. VASP, in r²SCAN+rVV10 without spin, then relaxed each glass's atoms at 0 K. Springs hindered gas molecules from forming while it was hot. The density is an input. So fast a quench leaves far more dangling bonds than a real film has, and the composition may really crystallise or unmix.", "cell": "Number 1 of 6. One cell's values scatter about the glass's.", "atoms_in_the_cell": {"B": 22, "H": 38, "N": 48, "Si": 19}, "structure": {"method": "A learned potential's quench, last relaxed in r²SCAN+rVV10 by our DFT code.", "cubic_cell_side_angstrom": 10.807, "positions_angstrom": {"B": [[8.45, 8.69, 5.49], [6.46, 1.12, 1.49], [7.3, 5.3, 9.66], [2.46, 6.29, 6.93], [8.48, 7.05, 0.62], [4.36, 7.43, 8.35], [6.3, 7.59, 1.68], [10.62, 2.04, 6.98], [2.7, 4.81, 8.99], [8.45, 8.27, 2.92], [3.87, 2.55, 8.87], [6.43, 7.9, 6.96], [6.16, 4.17, 0.91], [2.08, 7.79, 1.93], [2.14, 7.16, 4.42], [5.04, 2.83, 2.61], [4.27, 7.44, 5.77], [10.34, 9.4, 4.02], [6.6, 3.69, 6.59], [4.2, 7.48, 0.31], [4.16, 7.32, 2.95], [4.03, 4.32, 6.99]], "H": [[10.36, 6.74, 10.68], [3.47, 3.73, 3.51], [0.81, 1.52, 3.62], [0.05, 1.77, 8.13], [6.23, 1.65, 0.45], [9.23, 6.72, 7.05], [1.9, 0.13, 8.98], [2.71, 7.42, 9.62], [1.0, 9.33, 6.98], [7.33, 6.22, 5.15], [6.31, 10.15, 6.6], [6.22, 3.6, 9.68], [7.54, 10.29, 2.28], [9.19, 5.27, 4.03], [3.77, 1.37, 10.53], [7.36, 5.21, 8.46], [2.14, 5.5, 0.08], [5.28, 4.69, 5.41], [0.45, 7.36, 3.22], [10.23, 1.39, 9.88], [4.36, 0.59, 8.69], [7.68, 0.6, 4.41], [0.62, 5.2, 1.72], [0.51, 6.61, 5.83], [3.31, 5.27, 5.28], [1.74, 0.42, 1.3], [8.11, 4.6, 1.68], [4.39, 10.13, 0.83], [0.6, 9.95, 3.91], [10.38, 5.1, 8.98], [4.08, 9.62, 10.1], [1.33, 7.96, 6.18], [10.39, 3.14, 2.41], [2.19, 2.15, 2.07], [0.27, 5.09, 4.31], [1.31, 6.36, 8.76], [6.94, 4.55, 2.88], [8.11, 0.86, 10.02]], "N": [[9.9, 7.15, 0.68], [5.47, 10.01, 3.96], [3.48, 2.29, 10.21], [1.35, 8.7, 1.05], [5.62, 7.86, 5.76], [7.26, 10.76, 1.42], [1.92, 5.77, 8.22], [2.68, 4.78, 10.42], [0.28, 3.54, 6.74], [4.44, 1.44, 8.13], [7.81, 8.44, 6.81], [9.59, 5.89, 6.57], [2.41, 2.44, 5.58], [6.76, 10.74, 7.3], [3.03, 0.4, 4.46], [2.14, 3.12, 1.78], [3.75, 10.21, 0.05], [5.31, 4.31, 6.36], [1.06, 4.47, 4.16], [0.3, 0.85, 6.08], [9.78, 9.98, 0.19], [1.46, 7.35, 3.2], [7.8, 6.55, 10.22], [7.81, 8.4, 4.22], [9.77, 9.29, 5.35], [3.57, 7.25, 4.4], [5.41, 1.47, 5.53], [7.76, 7.72, 1.73], [9.78, 8.82, 2.81], [5.82, 7.62, 8.27], [7.45, 9.3, 9.63], [5.62, 7.67, 0.41], [5.57, 7.47, 2.92], [6.88, 2.69, 7.62], [1.47, 7.01, 5.81], [4.88, 3.65, 1.39], [1.33, 10.37, 9.6], [9.64, 10.22, 8.1], [5.91, 1.65, 2.71], [3.64, 7.23, 7.06], [3.43, 7.33, 1.64], [6.55, 4.31, 10.33], [3.71, 7.48, 9.71], [4.22, 3.09, 3.73], [3.62, 3.88, 8.29], [2.92, 4.98, 6.17], [7.13, 4.55, 1.89], [7.81, 3.83, 5.8]], "Si": [[6.66, 7.79, 9.8], [10.47, 10.78, 9.58], [6.12, 8.44, 4.22], [3.87, 1.9, 4.93], [2.06, 10.14, 0.35], [0.83, 3.95, 2.49], [8.47, 5.33, 5.34], [8.6, 2.8, 7.11], [6.23, 0.75, 4.2], [10.43, 8.72, 1.17], [7.97, 9.73, 8.02], [5.88, 1.38, 7.21], [1.48, 1.15, 4.89], [10.6, 10.14, 6.64], [3.32, 3.51, 0.58], [3.75, 10.03, 3.47], [8.11, 10.4, 10.79], [1.56, 3.86, 5.7], [9.99, 4.54, 7.66]]}}, "density": {"method": "It's an input.", "g_per_cm3": 1.95}, "pressure": {"method": "The static pressure at that density, in r²SCAN+rVV10 by our DFT code.", "known_error": "It was within 1.5 GPa of VASP's in 19 films. It depends on the quench, and isn't a prediction of a deposited film's stress.", "gpa": -0.2}, "thermal_conductivity": {"method": "Calculated by the harmonic theory of Allen and Feldman, in r²SCAN+rVV10 without spin, by our plane-wave PAW DFT code. That relaxed the cell's atoms again at its volume, to 0.003 eV/Å, and found its force constants by perturbation theory, at 500 eV and the k-point (¼, ¼, ¼). They were interpolated to 4×4×4 wavevectors, with the long-ranged forces of the Born charges. A mode's diffusivity sums its couplings to the others by the heat flux, and we gave that sum's delta function a Gaussian's standard deviation of 1.9 meV, which is four spacings of the lower half of the modes. The modes have Bose–Einstein statistics, and the structure is frozen at every temperature. Anharmonicity, the long free paths of sound waves, any electrons' heat and a film's interfaces are left out.", "known_error": "It failed its check, and can read far too low. For 17 films of silicon nitride, silicon and carbon at room temperature, it gave a median 0.7 of the measured value, and 0.4 to 1.0 for eight in ten. It told them apart no better than one constant does. Hydrogenated silicon came out at a third of the measured value, and a bulk diamond-like carbon at under a tenth. Three carbon films read 0.8 to 1.5 at room temperature, and 0.4 to 0.9 at 100 K.", "at_300_k_w_per_m_k": 0.78, "along_x_y_and_z_at_300_k_w_per_m_k": [0.729, 0.5, 1.11], "by_temperature_w_per_m_k": {"100 K": 0.321, "150 K": 0.478, "200 K": 0.603, "250 K": 0.702, "300 K": 0.78, "400 K": 0.893, "500 K": 0.967, "600 K": 1.02}}, "dielectric_response": {"method": "Perturbation theory in r²SCAN+rVV10 by our DFT code, on a shifted 2×2×2 mesh, with the ions' part from the harmonic modes at Γ. One soft mode can dominate that part in a cell.", "known_error": "These weren't checked against measurements, and defect levels in a quenched cell's gap can inflate them. In 16 cells the electronic constant was a median 7% above that of a method in VASP, and the static one 11%.", "electronic_dielectric_constant": 3.37, "static_dielectric_constant": 5.25, "mean_born_charges_e": {"B": 1.91, "H": 0.02, "N": -1.97, "Si": 2.72}}, "run_times": ["r²SCAN+rVV10 relaxation, perturbation theory with a field and Allen–Feldman sums in our DFT code (127 atoms): 745 s on 16 vCPUs (AMD EPYC)."]}